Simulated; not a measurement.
{"formula": "GaAl2N3", "space_group": "Cm", "property": "point defect", "of": {"defect": "interstitial N"}, "method": {"name": "r²SCAN supercell at one k-point, searched from several starting structures in PBEsol, relaxed in VASP, given its energies by single points in our DFT code, corrected for its size, and set against HSE06's band edges", "program": "VASP 6.6.1 for the supercells' structures, with our DFT code for their energies, our DFT code for the band edges and the permittivity, and pydefect 0.10.1 for the correction", "known_error": "This sort of defect wasn't checked systematically, but donors' levels deeper than 0.1 eV were 0.4 eV from measured ones on average, and anion vacancies' 0.6 eV, and localised holes were up to 0.8 eV too deep; formation energies were 0.5 eV off for Schottky and Frenkel pairs, nearly all in halides, and a like calculation of neutral oxygen vacancies was 0.8 eV off. All those tests but the oxygen vacancies' had VASP's energies for the supercells, and not our DFT code's. The cells weren't relaxed again in our DFT code, which would usually change the energies only slightly. A capture's relaxation and emission peak are more sensitive to that."}, "notes": ["Charges from +3 to −3 were calculated, in a supercell of 96 atoms whose images lie 9.7 Å apart. There, at one mean-value k-point, away from Γ, VASP relaxed 24 defect structures with PBEsol, and then, with r²SCAN, the best at each charge that the defect held. A relaxation stops, often at its first step in the second functional, once it is predicted to gain under 4 meV more in the first or 8 meV in the second, and that gain is counted. One that runs out of steps may have up to 50 meV left. The size correction (after Kumagai and Oba) uses a static permittivity of 8.3 to 9.5 by axis.", "N₂ is taken as no richer than at 1000 K and 1 bar, and all else is at 0 K.", "The remaining notes are on the crystal's structure and ground state.", "The gap in r²SCAN is typically 20 to 30% too narrow, by our tests."], "caution": "Some of these results are doubtful; see the notes after them.", "structure": {"cell": {"a": 11.475, "b": 3.131, "c": 7.414, "beta": 104.81}, "sites": [["Ga", "2a", 0, 0, 0], ["Ga", "2a", 0.3325, 0, 0.6641], ["Al", "2a", 0.0556, 0, 0.6086], ["Al", "2a", 0.3866, 0, 0.2773], ["Al", "2a", 0.6655, 0, 0.3325], ["Al", "2a", 0.7208, 0, 0.945], ["N", "2a", 0.1281, 0, 0.8691], ["N", "2a", 0.1785, 0, 0.4785], ["N", "2a", 0.4621, 0, 0.5367], ["N", "2a", 0.5144, 0, 0.1574], ["N", "2a", 0.7913, 0, 0.2067], ["N", "2a", 0.8451, 0, 0.8202]], "relaxed_in": "r²SCAN", "starting_structure": "a calculated one from the Materials Project"}, "values": {"host_band_gap_eV": 4.68, "stable_charges": [3, 2, 1, 0, -1], "further_charges_may_be_stable": true, "transition_levels": [{"charges": "+3/+2", "above_valence_band_eV": 0.47, "below_conduction_band_eV": 4.22}, {"charges": "+2/+1", "above_valence_band_eV": 0.63, "below_conduction_band_eV": 4.05}, {"charges": "+1/0", "above_valence_band_eV": null, "below_conduction_band_eV": null}, {"charges": "0/-1", "above_valence_band_eV": 3.08, "below_conduction_band_eV": 1.61, "kind": "hole localised at the defect"}], "formation_energy_with_fermi_level_at_valence_band_top_eV": {"+3": 2.44, "+2": 2.9, "+1": 3.54, "0": 5.56, "-1": 8.63, "-3": 18.82}, "formation_energy_with_fermi_level_in_mid_gap_eV": 5.56, "growth_for_these_energies": {"favours_the_defect": "most", "chemical_potentials_from_elements_at_0_K_eV": {"N": -1.03}, "in_equilibrium_with": ["the phases into which the crystal would decompose, in its place", "N₂ gas at 1000 K and 1 bar"]}, "opposite_growth": {"chemical_potentials_from_elements_at_0_K_eV": {"N": -1.31}, "in_equilibrium_with": ["the phases into which the crystal would decompose, in its place", "elemental Ga", "solid AlN from the Materials Project"], "adds_to_formation_energy_eV": 0.28}, "unpaired_electrons": {"+3": 0, "+2": 1, "+1": 2, "0": 1, "-1": 0}, "capture_of_a_carrier": {"charge_before": 0, "captures": "electron", "zero_phonon_line_eV": 1.61, "relaxation_energy_eV": 1.0, "mean_phonon_energy_meV": 78, "huang_rhys_factor": 12.8, "classical_barrier_to_nonradiative_capture_eV": 0.09, "emission_peak_if_radiative_eV": null, "emission_width_at_300_K_eV": null}}, "ground_state": {"method": "r²SCAN", "program": "our DFT code", "energy_above_hull_meV_per_atom": 6, "magnetic_order": "none"}, "notes_on_the_results": {"notes": ["Aligned by the mean electrostatic potential, HSE06's valence-band top lies 0.63 eV below r²SCAN's, and its conduction-band bottom 0.16 eV above r²SCAN's, whose gap is 3.89 eV with the supercell's settings. Unless it is said below, a deep level stays put while those edges move, so its depth changes by that edge's shift.", "The formation energies and levels are from single points in our DFT code with r²SCAN, at the same k-point, on the structures that VASP relaxed: the perfect cell's and the defect's at charges of +3, +2, +1, 0, −1, −2 and −3, and also as the trapped hole distorts it. The elements' energies are our DFT code's too, as the chemical potentials are. The structures, the spins, the orbitals that decide which states count and the relaxation that follows a capture are VASP's. So are r²SCAN's own gap and band edges above.", "The level (+1/0) isn't settled, since if the localised hole comes out too deep, it comes out too near the valence band. The crossing (+1/−1) doesn't depend on that, and lies 2.55 eV above the valence-band top. At the level (0/−1) the hole is localised on a single N (one with 1 N neighbour). Its energy is taken from the orbital that it empties, in the distorted cell with that orbital filled, since r²SCAN would spread it out, and moves with the valence-band top from r²SCAN to HSE06.", "At a charge of −1, it has 1 N at 1.54 Å and 2 Al at 1.77 to 1.88 Å, and one N atom has moved 0.8 Å away from it. At a charge of +1, with two unpaired electrons and 80% of the atoms' spin on two N, it has 1 N at 1.30 Å. At a charge of +2, with one unpaired electron and 76% of the atoms' spin on two N, it has 1 N at 1.20 Å, and one Al atom has moved 0.7 Å away from it. At a charge of +3, it has 1 N at 1.14 Å, and one Al atom has moved 0.9 Å away from it. At a charge of 0 the defect has the localised hole. 53% of its orbital is on one N, with 17% on another N and 8% on one Ga nearby. The first N's bond to N, of 1.54 Å, shortens by 0.15 Å.", "These energies put the crystal 6 meV per atom above its competing phases of other formulas, which is within the functional's error, so it is taken as level with them, which narrows the chemical potentials' range or fixes them. From its element at 0 K, whatever else that would form, it costs 1.03 eV less.", "At a charge of 0 the defect can capture an electron from the conduction-band bottom, which frees 1.61 eV. The atoms then move, by 2.9 amu^½ Å in mass-weighted distance, and give 1.00 eV to phonons, so the emission peaks at 0.61 eV. Of that relaxation, 0.21 eV is the correction for the cell's size, mostly for the ions' polarisation beyond it. The motion and its forces are only those within the cell. By the forces that set off that motion, the phonons' mean energy is 78 meV, and so the Huang–Rhys factor is 13. That makes the band 0.66 eV wide at half its height in the cold, and 0.69 eV at 300 K. The two states' parabolas cross 0.09 eV up, which is the classical barrier to capture without light. Any error in HSE06's gap passes into these energies. Stiff modes rule the phonons' mean energy, so the Huang–Rhys factor is a lower bound. By these energies so much of what the capture frees goes to phonons that it would hardly give light, so its peak and width are only for information. In our tests in GaN, this method's emission peaks were 0.15 to 0.9 eV too low.", "The search stops at a charge of +3, though the defect has more electrons to lose. So a level may be missing, and the formation energy too high where the Fermi level is low.", "Whether the perfect crystal traps a hole as deeply isn't known.", "These numbers aren't settled, and are only for information. Counted from the valence-band top, the runs put the level (+1/0) at 2.02 eV.", "With the Fermi level at the valence-band top, the formation energy is 14.62 eV at a charge of −2. By these runs that charge is never stable, and in a larger cell the defect may not keep it.", "The size correction reaches 2.0 eV, so the energy at a charge of +3 and −3 is less sure. The level (+3/+2) lies inside r²SCAN's own valence band, and would leave the gap if it moved with that edge to HSE06's. The charge +2 is stable by only 0.08 eV, which is within this method's error, so it may not be stable at all. Each charge's spin was chosen in PBEsol, at a k-point that splits degenerate levels, so a higher one may be the true one. Only its likeliest places were calculated, so a lower one may have been missed. Only the nearest neighbours are listed, so longer bonds may be left out. HSE06 often makes so wide a gap too narrow, by a few tenths of an eV or, in the widest, by over 2 eV, so levels may lie further from one edge or both than is given, and one just inside the true gap may be missed. The edges' error also passes into the formation energies of charged states, and of those with a shallow or localised carrier."]}, "run_times": {"this_property": ["Our DFT code, r²SCAN single point, 10 runs: from 15 s (12 atoms, 81 k-points) to 93 s (97 atoms, 1 k-point, spin-polarised, charged cell) on 4 vCPUs, summing to 9.3 min.", "Our DFT code, HSE06 single point (12 atoms, 48 k-points): 28 s on 16 vCPUs (AMD EPYC).", "Our DFT code, r²SCAN single point with band energies, 2 runs (12 atoms, 162 k-points): 13 s (bands at 4 k-points) and 18 s (bands at 18 k-points) on 4 vCPUs.", "Our DFT code, r²SCAN DFPT Γ-point phonons, permittivity and Born charges with their ground state (12 atoms, 81 k-points, further k-points of its own for the field's response): 54 s on 4 vCPUs (Intel Xeon 6975P-C).", "pydefect, finite-size charge corrections, 34 runs: 2 to 5 s each on 4 vCPUs (AMD EPYC), summing to 90 s.", "Its runs, timed or not, include those on the perfect crystal, and any on an element, but not those behind its hull of competing phases."]}}